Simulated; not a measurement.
{"formula": "C7H11NO7", "space_group": "P2_1", "property": "effective masses", "method": {"name": "r²SCAN+rVV10 without spin–orbit coupling or phonons, as the bare bands' conductivity masses, averaged over each edge's carriers at 300 K", "program": "The DFT code and BoltzTraP2 26.3.1"}, "notes": ["A carrier's mass is the harmonic mean over directions.", "The distance to the next band is the least at one k-point, among the states within 0.1 eV of the edge.", "A density-of-states mass gives the effective density of states at 300 K, and can lie under the conductivity mass where a band isn't parabolic.", "Values are capped at 50 mₑ. A heavier mass is only rough, and the interpolation's noise can make it far too light.", "Coordinates of k are in the reciprocal axes of the conventional cell.", "The remaining notes are on the crystal's structure and ground state.", "In a crystal of molecules, the gap in r²SCAN+rVV10 was typically 35 to 45% narrower than by G₀W₀ in our tests."], "structure": {"cell": {"a": 6.98, "b": 6.244, "c": 10.045, "beta": 96.17}, "sites": [["C", "2a", 0.0153, 0, 0.4989], ["C", "2a", 0.1869, 0.4724, 0.1337], ["C", "2a", 0.1992, 0.4932, 0.5165], ["C", "2a", 0.2894, 0.5903, 0.7615], ["C", "2a", 0.3056, 0.6704, 0.1805], ["C", "2a", 0.3254, 0.535, 0.6233], ["C", "2a", 0.4849, 0.1135, 0.7795], ["H", "2a", 0.0134, 0.5489, 0.7134], ["H", "2a", 0.0785, 0.0557, 0.8387], ["H", "2a", 0.1585, 0.8713, 0.0338], ["H", "2a", 0.1894, 0.3568, 0.2156], ["H", "2a", 0.2488, 0.3972, 0.0498], ["H", "2a", 0.2596, 0.4542, 0.4248], ["H", "2a", 0.2444, 0.7456, 0.2647], ["H", "2a", 0.3023, 0.0141, 0.6359], ["H", "2a", 0.3554, 0.7564, 0.9868], ["H", "2a", 0.3778, 0.9598, 0.0957], ["H", "2a", 0.4776, 0.5312, 0.6094], ["O", "2a", 0.002, 0.036, 0.9133], ["O", "2a", 0.0931, 0.9939, 0.6181], ["O", "2a", 0.1098, 0.0117, 0.3981], ["O", "2a", 0.1171, 0.5847, 0.7977], ["O", "2a", 0.3635, 0.1389, 0.8574], ["O", "2a", 0.4294, 0.6405, 0.8428], ["O", "2a", 0.4515, 0.0377, 0.6584], ["N", "2a", 0.2974, 0.8251, 0.0684]], "relaxed_in": "r²SCAN+rVV10", "starting_structure": "a measured one from the Crystallography Open Database"}, "values": {"electron_mass_mₑ": 41, "electron_masses_by_direction_mₑ": {"along b": 16, "at 19° from the normal to the bc plane": "over 50", "at 19° from c": "over 50"}, "electron_density_of_states_mass_mₑ": 27, "effective_density_of_conduction_states_at_300_K_per_cm3": 3.5e+21, "conduction_bottom_at": "near k = (0.08, 0.39, −0.25)", "distance_to_the_next_conduction_band_eV": 0.0, "hole_mass_mₑ": 13, "hole_masses_by_direction_mₑ": {"along b": 8.5, "at 2° from a": 8.8, "at 2° from the normal to the ab plane": "over 50"}, "hole_density_of_states_mass_mₑ": 9.2, "effective_density_of_valence_states_at_300_K_per_cm3": 7e+20, "valence_top_at": "zone-boundary point k = (0, 0, 0.5)", "distance_to_the_next_valence_band_eV": 0.0}, "ground_state": {"method": "r²SCAN+rVV10", "program": "dft", "energy_above_hull_meV_per_atom": 159, "magnetic_order": "none"}, "notes_on_the_results": {"notes": ["The conduction band comes within 0.02 eV of its bottom at a point near k = (0, 0.4, 0) too.", "Electrons, whose edge lies at a point near k = (0.08, 0.39, −0.25): 16.2 mₑ along b, 130 at 19° from the normal to the bc plane and 270 at 19° from c, with a harmonic mean of 41.2. Their band comes within 0.02 eV of that edge at a point near k = (0, 0.4, 0). Their density-of-states mass, with all bands and valleys, is 26.9 mₑ. At the edge's own wavevector, the next band lies 0.03 eV higher. Among the states within 0.1 eV of the edge, that vertical distance falls to zero.", "Holes, whose edge lies at the zone-boundary point k = (0, 0, 0.5): 8.49 mₑ along b, 8.78 at 2° from a and 130 at 2° from the normal to the ab plane, with a harmonic mean of 12.5. Their density-of-states mass, with all bands and valleys, is 9.20 mₑ. At the edge's own wavevector, the next band lies 0.11 eV lower. Among the states within 0.1 eV of the edge, that vertical distance falls to zero.", "The remaining notes are on the crystal's structure and ground state.", "Its volume ends 8% smaller than in the measured structure from which it began. The calculation leaves out thermal and zero-point expansion."], "on_the_method": {"known_error": "We have no test on crystals of molecules or on bands as narrow as its electrons' and holes', whose masses depend strongly on the functional, and whose real carriers often hop as small polarons."}}, "run_times": {"this_property": ["r²SCAN+rVV10 single point with band energies, 6 runs (52 atoms, 24 k-points): from 8 s (bands at 1 k-point) to 67 s (bands at 236 k-points) on 16 vCPUs, summing to 3.8 min.", "BoltzTraP2, band interpolation and Boltzmann transport (52 atoms, 10 bands, 307 irreducible k-points): 5 s on 4 vCPUs (Intel Xeon).", "Together these used 61 vCPU-minutes."]}}